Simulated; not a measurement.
{"formula": "FrGeCl3", "space_group": "R3m", "property": "lattice thermal conductivity", "of": {"temperature_K": 300}, "method": {"name": "the phonons' Boltzmann equation with three-phonon, four-phonon and isotope scattering, and wave-like tunnelling between branches, on forces from r²SCAN+rVV10", "program": "The DFT code, phono3py 4.13 and FourPhonon 1.3, with our own scripts for the force constants", "known_error": "In our tests near 300 K, some in PBEsol, crystals that were too anharmonic for this method or had imaginary modes came out at 0.3 to 4 times the measured value."}, "notes": ["The crystal is taken as perfectly ordered, and any mixing of its elements on one kind of site, as in a solid solution, would usually lower the conductivity, and greatly if their masses differ widely.", "Fr is taken as one isotope, and the defects that radioactive decay leaves in a real crystal, which lower its conductivity, are left out.", "Wavevectors q are in the reciprocal axes of the conventional cell.", "The vibrations are calculated without spin–orbit coupling, which can shift them with such heavy atoms.", "The remaining notes are on the crystal's structure and ground state.", "Nearly all the compounds of Fr from which the hull is built are copies of like elements' compounds, so a missing competing phase is likelier than usual.", "The gap of a halide in r²SCAN+rVV10 is typically 25 to 35% too narrow, by our tests."], "caution": "Some of these results are doubtful; see the notes after them.", "structure": {"cell": {"a": 7.637, "c": 9.343}, "sites": [["Fr", "3a", 0, 0, 0], ["Ge", "3a", 0, 0, 0.4862], ["Cl", "9b", 0.1518, 0.8482, 0.3499]], "relaxed_in": "r²SCAN+rVV10", "starting_structure": "a guess, made by putting other elements into another crystal's structure, with its cell estimated from like compounds, by learned potentials and a fit to DFT's volumes"}, "values": {"conductivity_W_per_m_K": null}, "ground_state": {"method": "r²SCAN+rVV10", "program": "dft", "energy_above_hull_meV_per_atom": 0, "magnetic_order": "none"}, "notes_on_the_results": {"notes": ["The conductivity isn't settled, since at 300 K the calculated widths of its phonons are on average 10.2% of their frequencies, and we trust this perturbation theory only up to 8%. The fitted force constants give no imaginary phonon.", "The solution itself came to 0.47 W/(m K), as a mean over directions. That and the figures below may be far off, and count as no values. In our tests, crystals that were too anharmonic mostly came out at 0.4 to 0.9 times their measured conductivities, but CuI at 4 times. The force constants were fitted to the forces in 166 randomly displaced supercells, with Born charges found by perturbation theory with r²SCAN.", "By direction, the solution came to 0.44 W/(m K) in the plane of a and b, and 0.53 along c.", "The heat capacity is 1.27 MJ/(m³ K). In displacements as large as classical thermal motion's, the cubic forces are 26% of the harmonic ones. The strongest bonds set that figure, which says little of a loosely held atom. Over all the modes, most of which carry little heat, the phonons' widths are on average 10.2% of their frequencies. Four-phonon collisions make 24% of the scattering of those that carry the heat.", "Half of the heat is carried by phonons below 56 cm⁻¹, and nine tenths below 238, in a spectrum that reaches 304 and whose widest gap runs from 161 to 192. Half is carried by free paths of over 1.5 nm, in modes that hold 6.4% of the heat capacity. Half is carried by phonons that are faster than 1.6 km/s, and half by those that live longer than 0.79 ps. These medians follow whichever modes still carry the heat, so more scattering can raise them.", "By frequency, in steps of 25 cm⁻¹ from zero, the shares of the heat are 32, 12, 10, 6, 1, 3, 1, 1, 15 and 15%, with 4% above 250. By branch, counted from the lowest at each wavevector, the first 6 carry 12, 14, 15, 5, 5 and 3%, and the other 9 together 47%.", "These are the 8 modes with the largest shares of the heat on this mesh of 3,267 wavevectors, each with its number of equivalent wavevectors, its frequency, speed and lifetime, and their joint share: branch 3 at q = (1/11, 0, 0), ×6, 11 cm⁻¹, 2.5 km/s, 19 ps, 3.0%; branch 2 at q = (1/11, 0, 0), ×6, 7 cm⁻¹, 1.8 km/s, 26 ps, 2.0%; branch 3 at q = (1/11, 0, 1/9), ×6, 17 cm⁻¹, 2.5 km/s, 14 ps, 1.7%; branch 2 at q = (0, 1/11, 1/9), ×6, 11 cm⁻¹, 1.6 km/s, 27 ps, 1.5%; branch 1 at q = (1/11, 0, 0), ×6, 7 cm⁻¹, 1.5 km/s, 26 ps, 1.4%; branch 3 at q = (0, 1/11, 1/9), ×6, 16 cm⁻¹, 2.4 km/s, 10 ps, 1.2%; branch 3 at q = (0, 0, 1/9), ×2, 10 cm⁻¹, 2.5 km/s, 25 ps, 1.2%; branch 1 at q = (0, 0, 1/9), ×2, 7 cm⁻¹, 1.8 km/s, 49 ps, 1.2%. The modes nearest Γ also stand for the longer waves that the mesh misses, so their shares, and those of the lowest frequencies, depend on the mesh. The four-phonon rates are sampled at random, so the lifetime and share of a mode that is scattered mostly that way can be far off.", "It would be 29% higher without four-phonon scattering, 1% higher with one isotope of each element, and the same by relaxation times, which treat every collision as resisting the flow. Tunnelling between modes gives 22% of it, or 0.10 W/(m K), which is left out of the shares of the heat above. Our own correction for the longest sound waves, which phono3py's mesh samples poorly, gives 5% of the conductivity. In grains of 100 nm, whose walls scatter every phonon, it is 0.44 W/(m K), or 94% as much. That includes 0.10 W/(m K) of tunnelling, which was calculated again with the walls' scattering added to the modes' widths. Of the heat in those grains, tunnelling aside, half is carried below 74 cm⁻¹ and nine tenths below 238, and the lowest three branches carry 35%. With tunnelling, the conductivity within such a grain is 0.41 W/(m K) along a, 0.41 along b and 0.49 along c. Tunnelling isn't calculated again for the mean values without four-phonon scattering and with one isotope of each element, but is held at 0.10 W/(m K).", "By the fitted force constants, the lowest optical mode at Γ is 47 cm⁻¹, moving the atoms mostly perpendicular to c, with 43% of its kinetic energy on Fr, 29% on Ge and 28% on Cl; and the lowest mode of the waves that double the cell, at q = (1/2, 0, 1/2), is 27 cm⁻¹, with 83% of its kinetic energy on Fr and 12% on Cl. Under 40 cm⁻¹ the fit can be off by tens of cm⁻¹, and can hide a weak instability. A mode can be low because its atoms are heavy, so these shares needn't show which atom is held most loosely.", "At 300 K its phonons are strongly damped. Heat then also shifts their frequencies, which is left out, and can change the value by a third or more.", "A separate calculation of its harmonic spectrum, by frozen waves, found no imaginary mode at its own wavevectors."]}, "run_times": {"this_property": ["Drawing of randomly displaced supercells: 1 s on 4 vCPUs (AMD EPYC).", "r²SCAN+rVV10 single point, 166 runs: from 42 s (20 atoms, 6 k-points) to 4.0 min (30 atoms, 6 k-points) on 4 vCPUs, summing to 5.6 h.", "r²SCAN+rVV10 single point, 4 runs (30 atoms): from 45 s to 60 s (both of those: 12 k-points) on 16 vCPUs (Intel Xeon), summing to 3.5 min.", "r²SCAN DFPT permittivity and Born charges with their ground state (5 atoms, 108 k-points, 384-point k-mesh for the field's response in a reduced basis, 800-point k-mesh for the sum of the electric susceptibility): 6.8 min on 4 vCPUs (Intel Xeon).", "phono3py and FourPhonon, phonon Boltzmann transport with three-phonon scattering and randomly sampled four-phonon processes, after a fit of force constants to given forces (5 atoms, 3,267 three-phonon q-points): 5.2 min on 16 vCPUs (AMD EPYC).", "Together these used 25 vCPU-hours."]}}